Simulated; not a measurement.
{"material": "amorphous Al₆₁Li₂₀Sr₁₉ oxide", "family": "silicate glasses and oxynitrides", "design": {"base": "Al", "second": "Sr", "second_percent": 19, "third": "Li", "third_percent": 20, "fourth": null, "fourth_percent": 0, "nitrogen": 0}, "nominal_atomic_percent": {"Al": 27.66, "Li": 9.07, "O": 54.65, "Sr": 8.62}, "method": "One cell of this glass, which learned potentials quenched from the melt and DFT then relaxed. One cell's values scatter about the glass's. Springs kept the hot anions from pairing. So fast a quench leaves more disorder than a real glass has, and the composition may really crystallise or unmix. VASP then calculated the cells in r²SCAN+rVV10 at one k-point, without spin. A cell counts as relaxed if no force is over 0.15 eV/Å. A learned potential proposes how the ions follow a strain or a field, and directions in which it slides are pinned. That can leave one cell's modulus a fifth too high. The moduli are Voigt's averages, an upper bound. Neighbours are counted within 1.32 times the cation's usual distance to its three nearest anions, and their means are over the cations. The mean bond length averages each kind of bond's median. The formation energy is from the elements' crystals and molecules, whose runs had their own cutoff and k-meshes, with no correction. The electrons' responses are plain r²SCAN's. The spectrum is of independent electrons on a finer mesh, with the empty bands raised by HSE06's shift. Tauc's line is fitted where α is 30,000 to 200,000 per cm, and no gap is given where it ends well below the cells' lowest transitions. The index is at 633 nm, from ε∞ in a finite field, with that spectrum's dispersion.", "check_against_measurements": {"summary": "Against measurements on dense films and bulk glasses of oxides and oxynitrides, this method's mean error, and its root-mean-square error in a change, were: density 1% low and 5% (45 cases); Young's modulus 18% low and 21% (29 cases); index 1% high and 3% (34 cases); dielectric constant κ 3% low and 37% (76 cases); Tauc gap 13% low and 23% (31 cases, and 1 with no value). Over amorphous materials of all sorts, they were 1% high and 2% for 50 bond lengths, and 1% high and 13% for 53 coordination numbers. No formation energy or thermal conductivity was compared.", "properties": {"density": {"bar": "met", "least_change_taken_as_resolved": "12%"}, "Young's modulus": {"bar": "missed, with an error in a change of 21% (23% among films), against a bar of 11% and 64% for predicting no change", "least_change_taken_as_resolved": "26%"}, "refractive index": {"bar": "missed, with an error in a change of 4.1% among films, against a bar of 3.5% and 19% for predicting no change", "least_change_taken_as_resolved": "7%"}, "dielectric constant κ": {"bar": "missed, with an error in a change of 37% (45% among films), against a bar of 15% and 90% for predicting no change", "least_change_taken_as_resolved": "45%"}, "Tauc gap": {"bar": "missed, with an error in a change of 23%, against a bar of 9% and 39% for predicting no change", "least_change_taken_as_resolved": "26%"}, "mean bond length": {"bar": "missed, with an error in a change of 2.7% among films, against a bar of 2% and 22% for predicting no change", "least_change_taken_as_resolved": "4%"}, "mean coordination number": {"bar": "missed, with an error in a change of 13% (15% among films), against a bar of 10% and 69% for predicting no change", "least_change_taken_as_resolved": "17%"}}}, "atoms_in_the_cell": {"Al": 29, "Li": 9, "O": 57, "Sr": 9}, "density_g_per_cm3": 3.286, "youngs_modulus_gpa": 97.251, "mean_coordination": 4.66, "mean_bond_length_angstrom": 2.057, "formation_energy_ev_per_atom": -3.11, "bulk_modulus_gpa": 72.936, "shear_modulus_gpa": 38.055, "failures": [], "structure_from_the_learned_potential": {"cubic_cell_side_angstrom": 10.891, "positions_angstrom": {"Al": [[0.323, 5.22, 4.841], [4.444, 5.165, 4.734], [8.988, 2.327, 2.798], [1.537, 10.035, 1.363], [4.935, 7.378, 7.411], [4.943, 3.012, 0.723], [0.195, 8.115, 10.399], [10.278, 0.067, 3.538], [10.205, 2.926, 5.64], [7.306, 1.496, 6.22], [8.541, 7.488, 8.707], [8.136, 8.504, 3.401], [9.349, 2.432, 8.417], [4.324, 4.579, 7.251], [6.144, 2.474, 8.836], [7.463, 7.001, 0.69], [9.797, 0.247, 0.449], [10.676, 2.998, 0.098], [7.395, 8.959, 6.301], [9.308, 10.54, 7.259], [2.955, 8.342, 10.47], [7.012, 0.041, 1.809], [4.07, 0.583, 1.998], [1.131, 0.815, 6.834], [2.278, 10.329, 4.301], [6.618, 3.127, 3.372], [2.65, 7.324, 5.466], [3.794, 5.502, 9.797], [7.865, 3.766, 0.224]], "Li": [[9.846, 5.794, 10.536], [10.259, 7.556, 2.281], [2.902, 9.46, 8.147], [4.199, 10.852, 10.506], [5.548, 7.714, 10.188], [9.102, 5.462, 2.842], [0.964, 10.753, 9.39], [5.535, 5.291, 1.741], [6.728, 5.385, 8.905]], "O": [[1.931, 8.735, 4.764], [7.939, 10.706, 6.062], [5.741, 3.892, 7.954], [7.847, 6.248, 7.794], [9.979, 0.981, 2.063], [7.361, 1.557, 2.654], [2.659, 0.44, 0.868], [0.137, 2.264, 7.122], [8.567, 2.631, 6.745], [9.799, 1.562, 4.414], [2.028, 0.828, 5.318], [3.047, 4.524, 8.48], [4.98, 2.011, 10.118], [10.231, 7.23, 9.118], [5.636, 4.626, 3.62], [1.333, 6.242, 5.895], [4.189, 2.312, 2.154], [6.487, 3.573, 1.312], [7.599, 8.039, 10.118], [3.74, 3.871, 5.73], [3.501, 6.503, 4.093], [0.039, 6.898, 0.715], [6.354, 2.287, 4.988], [2.601, 8.634, 1.331], [8.101, 10.811, 0.433], [3.332, 7.9, 6.973], [8.31, 3.793, 3.593], [7.835, 7.878, 5.02], [5.029, 6.403, 8.909], [10.242, 3.697, 9.414], [1.1, 10.648, 3.011], [9.682, 9.344, 3.613], [5.972, 8.76, 7.218], [10.883, 10.363, 6.6], [0.032, 1.317, 10.48], [10.832, 9.673, 0.556], [6.908, 9.595, 2.927], [6.187, 1.209, 7.614], [7.722, 2.847, 9.574], [4.116, 4.469, 0.274], [0.63, 3.562, 4.432], [8.692, 8.901, 7.587], [5.752, 7.008, 1.055], [1.543, 8.968, 9.613], [2.651, 6.634, 10.379], [1.228, 3.604, 0.818], [5.391, 10.797, 1.122], [7.998, 5.475, 10.835], [3.814, 10.692, 3.543], [4.331, 9.145, 9.779], [9.276, 3.237, 1.154], [10.73, 6.265, 3.566], [9.097, 0.664, 8.617], [8.355, 7.24, 2.197], [2.271, 0.579, 8.138], [10.017, 4.724, 6.058], [5.072, 5.947, 6.274]], "Sr": [[10.513, 8.098, 5.549], [4.266, 1.52, 5.898], [0.636, 5.301, 8.027], [4.76, 8.406, 2.693], [1.709, 2.315, 2.83], [7.582, 4.997, 5.886], [2.456, 2.393, 9.79], [6.768, 10.237, 9.349], [1.868, 5.906, 1.713]]}}, "structure_relaxed_by_dft": {"cubic_cell_side_angstrom": 10.876, "positions_angstrom": {"Al": [[0.325, 5.212, 4.842], [4.446, 5.166, 4.728], [8.977, 2.316, 2.795], [1.528, 10.039, 1.348], [4.93, 7.375, 7.402], [4.949, 3.001, 0.726], [0.192, 8.111, 10.368], [10.257, 0.058, 3.522], [10.179, 2.926, 5.628], [7.293, 1.491, 6.206], [8.527, 7.479, 8.693], [8.123, 8.484, 3.409], [9.359, 2.431, 8.401], [4.321, 4.584, 7.244], [6.144, 2.472, 8.822], [7.454, 6.988, 0.691], [9.767, 0.25, 0.419], [10.671, 3.005, 0.111], [7.393, 8.946, 6.301], [9.296, 10.529, 7.263], [2.953, 8.327, 10.447], [7.0, 0.037, 1.811], [4.07, 0.576, 1.996], [1.126, 0.822, 6.817], [2.262, 10.314, 4.287], [6.608, 3.11, 3.373], [2.638, 7.318, 5.449], [3.789, 5.489, 9.796], [7.861, 3.762, 0.227]], "Li": [[9.839, 5.774, 10.502], [10.245, 7.558, 2.282], [2.885, 9.451, 8.117], [4.173, 10.848, 10.477], [5.549, 7.696, 10.164], [9.095, 5.436, 2.831], [0.951, 10.746, 9.366], [5.521, 5.28, 1.747], [6.723, 5.366, 8.891]], "O": [[1.905, 8.726, 4.758], [7.935, 10.691, 6.057], [5.738, 3.883, 7.935], [7.822, 6.258, 7.765], [9.933, 0.956, 2.046], [7.344, 1.554, 2.644], [2.66, 0.453, 0.861], [0.126, 2.263, 7.123], [8.557, 2.621, 6.732], [9.8, 1.556, 4.4], [2.015, 0.835, 5.298], [3.046, 4.512, 8.477], [4.98, 2.006, 10.103], [10.22, 7.224, 9.087], [5.65, 4.621, 3.629], [1.332, 6.233, 5.894], [4.205, 2.304, 2.164], [6.486, 3.575, 1.315], [7.591, 8.025, 10.104], [3.739, 3.873, 5.724], [3.496, 6.499, 4.083], [0.026, 6.896, 0.701], [6.327, 2.268, 4.98], [2.587, 8.635, 1.316], [8.075, 10.785, 0.426], [3.333, 7.9, 6.947], [8.309, 3.77, 3.609], [7.835, 7.853, 5.027], [5.013, 6.383, 8.888], [10.242, 3.699, 9.409], [1.091, 10.643, 2.994], [9.674, 9.314, 3.615], [5.959, 8.759, 7.202], [10.874, 10.346, 6.608], [0.048, 1.327, 10.478], [10.816, 9.669, 0.526], [6.893, 9.578, 2.935], [6.188, 1.203, 7.608], [7.721, 2.847, 9.563], [4.117, 4.456, 0.282], [0.635, 3.554, 4.443], [8.682, 8.892, 7.583], [5.739, 6.994, 1.042], [1.548, 8.953, 9.581], [2.64, 6.62, 10.365], [1.239, 3.606, 0.835], [5.384, 10.774, 1.111], [7.99, 5.468, 10.814], [3.803, 10.657, 3.531], [4.333, 9.127, 9.756], [9.27, 3.238, 1.162], [10.723, 6.251, 3.557], [9.103, 0.662, 8.631], [8.333, 7.22, 2.205], [2.284, 0.592, 8.113], [9.997, 4.725, 6.053], [5.071, 5.949, 6.264]], "Sr": [[10.492, 8.072, 5.578], [4.245, 1.521, 5.929], [0.654, 5.306, 8.027], [4.746, 8.385, 2.682], [1.728, 2.319, 2.849], [7.567, 4.995, 5.861], [2.448, 2.394, 9.78], [6.719, 10.225, 9.356], [1.836, 5.9, 1.725]]}}, "run_times": ["melt and quench on the learned potential PET-MAD-S 1.6 (with VASP's single points, to correct its pressure), 6 runs (97 to 104 atoms): 2,669 to 3,141 s each on 4 vCPUs (Intel Xeon).", "r²SCAN+rVV10 relaxation in VASP, 6 runs (97 to 104 atoms): 195 to 380 s each on 16 vCPUs (AMD EPYC, Intel Xeon).", "r²SCAN response to a field in VASP, 4 runs (97 to 99 atoms): 682 to 5,268 s each on 16 vCPUs (AMD EPYC, Intel Xeon).", "r²SCAN+rVV10 force constants in VASP, 4 runs (97 to 99 atoms): 382 to 772 s each on 16 vCPUs (AMD EPYC, Intel Xeon).", "r²SCAN+rVV10 elastic constants in VASP, 6 runs (97 to 104 atoms): 715 to 1,340 s each on 16 vCPUs (AMD EPYC, Intel Xeon).", "HSE06 levels in VASP, 4 runs (97 to 99 atoms): 80 to 174 s each on 16 vCPUs (AMD EPYC, Intel Xeon).", "r²SCAN optical spectrum in VASP, 4 runs (97 to 99 atoms): 403 to 483 s each on 16 vCPUs (AMD EPYC, Intel Xeon)."]}